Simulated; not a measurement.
{"material": "amorphous Si₈₄La₁₆ oxynitride with 79% N", "family": "silicate glasses and oxynitrides", "design": {"base": "Si", "second": "La", "second_percent": 16, "third": null, "third_percent": 0, "fourth": null, "fourth_percent": 0, "nitrogen": 79}, "nominal_atomic_percent": {"La": 6.73, "N": 45.76, "O": 12.16, "Si": 35.35}, "method": "One cell of this glass, which learned potentials quenched from the melt and DFT then relaxed. One cell's values scatter about the glass's. Springs kept the hot anions from pairing. So fast a quench leaves more disorder than a real glass has, and the composition may really crystallise or unmix. VASP then calculated the cells in r²SCAN+rVV10 at one k-point, without spin. A cell counts as relaxed if no force is over 0.15 eV/Å. A learned potential proposes how the ions follow a strain or a field, and directions in which it slides are pinned. That can leave one cell's modulus a fifth too high. The moduli are Voigt's averages, an upper bound. Neighbours are counted within 1.32 times the cation's usual distance to its three nearest anions, and their means are over the cations. The mean bond length averages each kind of bond's median. The formation energy is from the elements' crystals and molecules, whose runs had their own cutoff and k-meshes, with no correction. The electrons' responses are plain r²SCAN's. The spectrum is of independent electrons on a finer mesh, with the empty bands raised by HSE06's shift. Tauc's line is fitted where α is 30,000 to 200,000 per cm, and no gap is given where it ends well below the cells' lowest transitions. The index is at 633 nm, from ε∞ in a finite field, with that spectrum's dispersion.", "check_against_measurements": {"summary": "Against measurements on dense films and bulk glasses of oxides and oxynitrides, this method's mean error, and its root-mean-square error in a change, were: density 1% low and 5% (45 cases); Young's modulus 18% low and 21% (29 cases); index 1% high and 3% (34 cases); dielectric constant κ 3% low and 37% (76 cases); Tauc gap 13% low and 23% (31 cases, and 1 with no value). Over amorphous materials of all sorts, they were 1% high and 2% for 50 bond lengths, and 1% high and 13% for 53 coordination numbers. No formation energy or thermal conductivity was compared.", "properties": {"density": {"bar": "met", "least_change_taken_as_resolved": "12%"}, "Young's modulus": {"bar": "missed, with an error in a change of 21% (23% among films), against a bar of 11% and 64% for predicting no change", "least_change_taken_as_resolved": "26%"}, "refractive index": {"bar": "missed, with an error in a change of 4.1% among films, against a bar of 3.5% and 19% for predicting no change", "least_change_taken_as_resolved": "7%"}, "dielectric constant κ": {"bar": "missed, with an error in a change of 37% (45% among films), against a bar of 15% and 90% for predicting no change", "least_change_taken_as_resolved": "45%"}, "Tauc gap": {"bar": "missed, with an error in a change of 23%, against a bar of 9% and 39% for predicting no change", "least_change_taken_as_resolved": "26%"}, "mean bond length": {"bar": "missed, with an error in a change of 2.7% among films, against a bar of 2% and 22% for predicting no change", "least_change_taken_as_resolved": "4%"}, "mean coordination number": {"bar": "missed, with an error in a change of 13% (15% among films), against a bar of 10% and 69% for predicting no change", "least_change_taken_as_resolved": "17%"}}}, "atoms_in_the_cell": {"La": 6, "N": 46, "O": 12, "Si": 36}, "density_g_per_cm3": 3.555, "youngs_modulus_gpa": 154.752, "mean_coordination": 4.405, "mean_bond_length_angstrom": 1.907, "formation_energy_ev_per_atom": -1.535, "static_dielectric_constant": 10.683, "refractive_index": 1.998, "tauc_gap_ev": 4.552, "bulk_modulus_gpa": 120.656, "shear_modulus_gpa": 60.157, "electronic_dielectric_constant": 3.883, "hse06_gap_between_levels_at_gamma_ev": 4.046, "failures": [], "structure_from_the_learned_potential": {"cubic_cell_side_angstrom": 10.775, "positions_angstrom": {"La": [[2.362, 5.305, 1.613], [7.72, 3.988, 3.41], [8.64, 5.624, 10.485], [7.209, 10.165, 5.244], [6.978, 9.863, 9.392], [0.103, 1.763, 4.558]], "N": [[2.636, 10.572, 2.452], [0.93, 0.707, 0.301], [5.009, 2.286, 0.495], [7.326, 2.198, 1.94], [3.33, 8.643, 8.338], [10.267, 8.954, 10.062], [4.987, 10.752, 6.429], [2.119, 2.535, 2.468], [8.274, 6.496, 6.215], [0.861, 10.464, 8.499], [10.651, 9.319, 1.739], [2.962, 1.32, 4.806], [3.514, 4.297, 10.355], [6.228, 5.734, 4.299], [0.216, 6.611, 0.941], [0.534, 8.413, 7.188], [6.47, 2.304, 6.407], [2.11, 8.862, 0.257], [8.826, 3.741, 5.577], [4.859, 0.818, 2.939], [7.526, 8.421, 0.749], [3.97, 9.25, 4.412], [10.006, 7.434, 3.659], [7.395, 6.77, 8.853], [10.636, 9.95, 4.611], [8.961, 3.133, 10.426], [6.149, 7.832, 6.683], [8.797, 0.325, 0.48], [4.1, 2.729, 7.051], [3.521, 6.379, 3.497], [6.172, 4.965, 7.029], [4.329, 3.916, 4.863], [2.202, 9.978, 6.201], [10.098, 2.27, 2.129], [8.299, 9.803, 3.152], [0.135, 5.721, 6.034], [6.238, 4.755, 10.205], [8.651, 9.104, 7.7], [9.943, 4.524, 7.976], [0.478, 2.507, 8.859], [2.75, 1.908, 9.383], [6.311, 10.539, 1.03], [5.066, 8.491, 10.262], [4.55, 6.284, 8.465], [1.46, 3.332, 6.011], [1.942, 4.783, 8.445]], "O": [[4.843, 8.642, 2.16], [3.685, 0.046, 10.767], [1.587, 7.739, 4.754], [0.548, 5.434, 3.337], [8.878, 5.417, 2.084], [1.112, 3.568, 0.3], [4.915, 4.569, 2.053], [2.789, 6.728, 10.274], [8.689, 1.121, 5.481], [5.348, 1.067, 8.868], [8.698, 2.074, 7.921], [3.666, 7.17, 6.097]], "Si": [[3.145, 1.374, 3.092], [10.284, 9.207, 8.327], [9.645, 3.027, 8.889], [4.494, 7.626, 7.412], [5.858, 8.779, 0.904], [0.851, 4.509, 7.116], [8.762, 2.077, 0.987], [0.382, 6.52, 4.598], [7.814, 7.606, 7.468], [0.833, 2.332, 1.381], [3.602, 10.579, 5.513], [10.182, 6.297, 2.387], [9.884, 9.157, 3.312], [0.862, 9.124, 5.614], [8.183, 2.379, 6.396], [2.321, 10.441, 0.817], [5.914, 1.325, 1.628], [6.118, 5.615, 8.741], [1.936, 3.428, 9.572], [10.284, 10.342, 0.415], [9.312, 5.141, 6.464], [3.046, 2.875, 5.679], [4.21, 1.415, 10.054], [5.189, 1.422, 7.226], [3.426, 8.257, 10.038], [1.931, 9.364, 7.731], [7.869, 9.932, 1.527], [6.586, 6.204, 5.872], [1.234, 1.102, 9.288], [5.352, 3.675, 6.295], [4.193, 9.935, 2.877], [5.047, 4.011, 0.357], [3.338, 7.626, 4.584], [4.725, 5.196, 3.71], [3.253, 5.548, 9.224], [0.506, 8.2, 0.532]]}}, "structure_relaxed_by_dft": {"cubic_cell_side_angstrom": 10.778, "positions_angstrom": {"La": [[2.366, 5.33, 1.595], [7.704, 3.967, 3.404], [8.64, 5.666, 10.494], [7.23, 10.128, 5.233], [6.956, 9.82, 9.384], [0.119, 1.751, 4.54]], "N": [[2.635, 10.565, 2.468], [0.941, 0.708, 0.314], [4.996, 2.287, 0.488], [7.324, 2.193, 1.922], [3.341, 8.673, 8.359], [10.279, 8.945, 10.056], [5.012, 10.741, 6.437], [2.11, 2.529, 2.485], [8.28, 6.508, 6.209], [0.842, 10.483, 8.495], [10.642, 9.316, 1.733], [2.97, 1.322, 4.823], [3.517, 4.309, 10.341], [6.225, 5.739, 4.302], [0.203, 6.601, 0.943], [0.535, 8.414, 7.197], [6.494, 2.311, 6.457], [2.11, 8.851, 0.282], [8.818, 3.751, 5.569], [4.86, 0.825, 2.934], [7.534, 8.421, 0.755], [3.97, 9.252, 4.425], [10.012, 7.435, 3.659], [7.396, 6.795, 8.849], [10.645, 9.954, 4.611], [8.943, 3.159, 10.42], [6.147, 7.831, 6.683], [8.808, 0.331, 0.459], [4.111, 2.714, 7.053], [3.509, 6.377, 3.503], [6.178, 4.968, 7.035], [4.329, 3.924, 4.879], [2.21, 9.977, 6.206], [10.094, 2.282, 2.116], [8.311, 9.822, 3.143], [0.141, 5.724, 6.028], [6.238, 4.79, 10.221], [8.646, 9.131, 7.69], [9.948, 4.534, 7.97], [0.478, 2.518, 8.896], [2.755, 1.903, 9.38], [6.312, 10.54, 1.007], [5.052, 8.416, 10.318], [4.547, 6.291, 8.455], [1.456, 3.328, 6.009], [1.942, 4.777, 8.438]], "O": [[4.883, 8.65, 2.2], [3.679, 0.028, 10.77], [1.585, 7.745, 4.745], [0.548, 5.424, 3.329], [8.858, 5.422, 2.095], [1.133, 3.581, 0.315], [4.911, 4.565, 2.056], [2.729, 6.732, 10.23], [8.68, 1.129, 5.444], [5.347, 1.03, 8.879], [8.762, 2.063, 7.892], [3.644, 7.18, 6.111]], "Si": [[3.141, 1.369, 3.106], [10.279, 9.216, 8.323], [9.649, 3.044, 8.891], [4.488, 7.64, 7.417], [5.868, 8.768, 0.921], [0.853, 4.508, 7.112], [8.765, 2.085, 0.971], [0.387, 6.52, 4.593], [7.817, 7.622, 7.454], [0.832, 2.34, 1.388], [3.613, 10.582, 5.527], [10.174, 6.292, 2.39], [9.892, 9.163, 3.311], [0.864, 9.128, 5.622], [8.2, 2.382, 6.386], [2.32, 10.433, 0.837], [5.907, 1.32, 1.619], [6.117, 5.627, 8.742], [1.948, 3.43, 9.578], [10.29, 10.344, 0.408], [9.318, 5.148, 6.453], [3.05, 2.879, 5.688], [4.207, 1.401, 10.057], [5.206, 1.415, 7.236], [3.417, 8.252, 10.055], [1.932, 9.376, 7.739], [7.878, 9.947, 1.513], [6.59, 6.203, 5.871], [1.235, 1.107, 9.299], [5.365, 3.67, 6.307], [4.202, 9.938, 2.895], [5.046, 4.015, 0.354], [3.339, 7.631, 4.59], [4.719, 5.201, 3.719], [3.247, 5.553, 9.204], [0.499, 8.192, 0.531]]}}, "run_times": ["melt and quench on the learned potential PET-MAD-S 1.6 (with VASP's single points, to correct its pressure), 6 runs (100 to 102 atoms): 5,254 to 9,557 s each on 4 vCPUs (AMD EPYC).", "r²SCAN+rVV10 relaxation in VASP, 6 runs (100 to 102 atoms): 404 to 835 s each on 16 vCPUs (AMD EPYC, Intel Xeon).", "r²SCAN response to a field in VASP, 4 runs (100 to 102 atoms): 798 to 1,902 s each on 16 vCPUs (AMD EPYC, Intel Xeon).", "r²SCAN+rVV10 force constants in VASP, 4 runs (100 to 102 atoms): 422 to 592 s each on 16 vCPUs (AMD EPYC, Intel Xeon).", "r²SCAN+rVV10 elastic constants in VASP, 6 runs (100 to 102 atoms): 659 to 1,304 s each on 16 vCPUs (AMD EPYC, Intel Xeon).", "HSE06 levels in VASP, 4 runs (100 to 102 atoms): 105 to 202 s each on 16 vCPUs (AMD EPYC, Intel Xeon).", "r²SCAN optical spectrum in VASP, 4 runs (100 to 102 atoms): 656 to 993 s each on 16 vCPUs (AMD EPYC)."]}